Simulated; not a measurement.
{"series": "Cu in place of B at the dislocations of BAs", "what_changes": "the dislocation", "about": "These values are gathered from the members' own records, and the series may have further members that aren't given here. A pair of members is compared in the methods that have both. The methods disagree on it if two put it in opposite orders, each by more than any stated margin, and it's otherwise too close to tell if one is within that margin. Signs are counted likewise. A percentage is null where the mean size is within the margin. Agreement between methods doesn't show that they're right.", "quantities": [{"quantity": "the binding energy at the best place found, with the Fermi level at mid-gap unless a note says otherwise, in eV (positive for attraction)", "methods_and_checks": ["Plane-wave PAW DFT, on periodic arrays of dislocations 1 to 4 nm apart. r²SCAN relaxed the structures, and the other methods are single points. This kind of calculation missed its small check against measurements. In Si, r²SCAN binds neutral O 44% and neutral B 90% more strongly than measured, and neutral Au 53% more weakly, though measurements average over sites. A weaker check of sites, mostly against images of nitride alloys, passed with 9 of 10: in eight cases in GaN, AlN and diamond (four from one experiment) r²SCAN puts the solute on the observed side of the core, as its size alone would, and in GaN it picks the dislocation that gathers more Al, but not the one that gathers more Mg. Binding energies in other hosts, and the charge levels, are unchecked."], "members": [{"member": "90° Shockley partial (As core; double period)", "note": "Its charge is −2 at the core and 0 in the perfect crystal. Its Fermi level is 15% of the way up the gap. Its record lists doubts."}, {"member": "90° Shockley partial (B core; double period)", "note": "Its charge is 0 at the core and −1 in the perfect crystal. In r²SCAN the clean cell would itself take up charge at that Fermi level, so the neutral line isn't the true reference there.", "r²SCAN": 1.2, "HSE06": 1.29, "dielectric-dependent r²SCAN hybrid": 1.21}, {"member": "30° Shockley partial (As core)", "note": "Its charge is −1 at the core and −1 in the perfect crystal. In r²SCAN the clean cell would itself take up charge at that Fermi level, so the neutral line isn't the true reference there. Its record lists other doubts.", "r²SCAN": 1.61, "HSE06": 1.7, "dielectric-dependent r²SCAN hybrid": 1.68}, {"member": "30° Shockley partial (B core)", "note": "Its charge is 0 at the core and −1 in the perfect crystal. In r²SCAN the clean cell would itself take up charge at that Fermi level, so the neutral line isn't the true reference there.", "r²SCAN": 1.05, "HSE06": 1.1, "dielectric-dependent r²SCAN hybrid": 1.04}]}]}